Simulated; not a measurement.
{"subject": "Diffusion of one Mo adatom on one layer of pseudomorphic Pd on Mo(110)", "series": ["Adatoms on one layer of pseudomorphic Pd on Mo(110), in which the adatom changes", "Mo adatoms on Mo(110), with a pseudomorphic cap beneath them, in which the cap changes"], "substrate": "The cell has Mo₄₈Pd₁₆ and one adatom, in 10.89 × 10.89 Å at 109°, and is 22.2 Å high. It was cut from the bcc crystal (a = 3.143 Å in r²SCAN+rVV10), with close-packed rows along x, and its lowest 32 atoms are held. The added element's arrangement is a chosen model, begun on the sites that continue the metal's own stacking, and wasn't compared with others, such as mixed, clustered or misfitted ones. The clean slab was relaxed in each semilocal method, also from one random shake, after which it distorted by up to 0.52 Å in r²SCAN+rVV10 (which lowers the cell by 1.13 eV). Each method keeps its own lowest structure, and the others' began from r²SCAN+rVV10's. No other reconstruction was tried, whatever the real face does.", "method": {"r²SCAN+rVV10": "Plane-wave PAW in the DFT code, with a cutoff of 450 eV (the middle of a smooth one), 3 × 3 k-points centred on Γ, Gaussian smearing of 0.15 eV extrapolated to zero, and a dipole correction. Spin is collinear, with a free moment. Each site and saddle is converged to 0.03 eV/Å on DFT's own forces, and each saddle's DFT curvature along its path is negative or nearly zero, unless a doubt says otherwise. Forces had an SCF tolerance of 1e-6 eV an atom, which is looser than the default. Each energy had the default, and the program's search for lower electronic states.", "PBEsol": "Converged in the same way at its own lattice constant (-0.4%), with a cutoff of 420 eV. Its points began at r²SCAN+rVV10's, and it had no search of its own for other sites or paths.", "RPBE": "Converged in the same way at its own lattice constant (+1.0%), with a cutoff of 420 eV. Its points began at r²SCAN+rVV10's, and it had no search of its own for other sites or paths.", "search": "The learned potential PET-MAD-S v1.6.0 and then PET-OMat-S v1.0.0, corrected to this case's 26 r²SCAN+rVV10 points, proposed the structures. From 9 unlike places it found 1 site and traced 2 paths between sites, and 2 exchanges with one surface atom, of which DFT followed the lowest if it came within about 0.6 eV of the hops. Every energy here is DFT's, but which sites a saddle joins, and the stability of each point in other directions, rest on that corrected potential.", "left_out": "The energies have no zero-point or thermal part, and no spin–orbit coupling. The cell is neutral, and the surface has no defects but those named."}, "known_errors": ["No measurement on a strained, capped, alloyed or partly covered metal was compared. Against 87 measured barriers on flat faces, mostly of metals, r²SCAN+rVV10's median error is 26% (0.08 eV), more often too high than too low, which misses our mark of 20%. Between cases that share an adatom or a substrate and differ by over 0.1 eV, it has the right order in 169 of 186 pairs, with a mean error of 47% of the mean difference. The measurements have errors too, and those of different laboratories sometimes differ severalfold. On the 67 that all three have, the median errors are 25% in r²SCAN+rVV10, 26% in PBEsol and 19% in RPBE.", "Against 26 measured adsorption energies of metal atoms, nearly all on metals, r²SCAN+rVV10's median error is 26% (0.53 eV; always guessing the measured median gives 15%), and it binds too strongly in 21. That misses our mark of 10%.", "A harder search from other starts, begun on another potential, was made for 24 random cases of this sort. It changed none of 31 barriers by over 0.03 eV, and 2 more had a value in only one of the searches. Rearranged structures are only met by chance, and it met one over 0.1 eV below the usual search's lowest in 1 of those cases. In one its lowest site was 1.6 eV (20%) higher.", "In 15 random cases on flat metals, two more layers with a finer k-mesh and more vacuum changed barriers by a mean of 0.01 eV (2% of their mean size) and at most 0.03 eV, and adsorption energies by a mean of 0.04 eV (1% or less of their mean size) and at most 0.14 eV. In 1 case the larger cell gave no barrier. In one more the two cells' lowest sites were unlike structures, 2.8 eV apart.", "In 11 random cases on flat metals, a wider cell changed barriers by a mean of 0.01 eV (3% of their mean size) and at most 0.07 eV, and adsorption energies by a mean of 0.04 eV (1% of their mean size) and at most 0.11 eV. In one more the two cells' lowest sites were unlike structures, 1.1 eV apart."], "meanings": "An adsorption energy is from the clean slab and the free atom, and is negative where the atom binds. A barrier for hopping is the highest saddle on the lowest route that was found from the adatom's lowest site to a copy of it, less that site's energy. A structure counts as rearranged, and not as a site, if an atom of the slab has left its place, or if the adatom lies over 2 Å below where it would touch the slab from above (by covalent radii). In an exchange the adatom takes a surface atom's place, and that atom becomes the adatom. Its barrier also counts from the lowest site.", "energies_eV": {"barrier for hopping, in the easiest direction": {"r²SCAN+rVV10": 0.309, "PBEsol": 0.689, "RPBE": 0.325}, "barrier for exchange with a surface atom": {"r²SCAN+rVV10": 0.754, "PBEsol": 0.326, "RPBE": 0.614}, "adsorption energy": {"r²SCAN+rVV10": -2.669, "PBEsol": -3.535, "RPBE": -2.22}, "energy after an exchange, from the adatom's lowest site": {"r²SCAN+rVV10": -1.836}}, "agreement_between_methods": ["The barrier for hopping spans 0.380 eV among these 3 methods, or 86% of their mean size.", "The adsorption energy spans 1.315 eV among these 3 methods, or 47% of their mean size.", "Of the easiest hop and exchange, the easiest hop is lower in r²SCAN+rVV10 and RPBE, while exchange is lower in PBEsol.", "They agree on the sign of each energy that more than one of them gives."], "rates_per_second": {"about": "At 25, 100, 250 and 400 °C, for crossing one copy of that saddle from the site that its barrier counts from, by transition-state theory with no tunnelling or recrossing. Every method takes r²SCAN+rVV10's prefactors, which treat the adatom alone, on a held slab, as a quantum harmonic oscillator. The prefactors haven't been checked against measurements, and an error of 0.1 eV in a barrier changes a rate 49-fold at 25 °C and 5.6-fold at 400 °C.", "hopping, in the easiest direction": {"prefactor": "2.5e12, 2.5e12, 2.5e12, 2.5e12 (from vibrations of 2.1, 3.1 and 3.4 THz at the site, and 2.2 and 4.0 THz across the saddle)", "r²SCAN+rVV10": "1.5e7, 1.7e8, 2.6e9, 1.2e10", "PBEsol": "5.7e0, 1.2e3, 5.8e5, 1.7e7", "RPBE": "8.0e6, 1.0e8, 1.8e9, 9.2e9", "fastest_over_slowest": "2.7e6, 1.4e5, 4.6e3, 7.0e2"}, "exchange with a surface atom": {"prefactor": "2.5e12, 2.5e12, 2.5e12, 2.5e12 (assumed to be that for hopping in the easiest direction, so these rates may be tenfold off or more)", "r²SCAN+rVV10": "4.5e-1, 1.6e2, 1.4e5, 5.7e6", "PBEsol": "7.7e6, 9.9e7, 1.8e9, 9.1e9", "RPBE": "1.0e2, 1.3e4, 3.0e6, 6.3e7", "fastest_over_slowest": "1.7e7, 6.0e5, 1.3e4, 1.6e3"}}, "routes_in_r²SCAN+rVV10": {"barrier for hopping, in the easiest direction": "Routes of this height span the whole plane. On the corrected potential one of them has 1 move, of 2.7 Å, and advances by (-0.9, 2.6) Å.", "barrier for exchange with a surface atom": "On the corrected potential the Pd atom that is pushed out ends 2.9 Å from where the adatom was, along [001]."}, "sites_and_saddles_in_r²SCAN+rVV10": {"lowest site": {"place": "a long bridge (the lattice's own site)", "nearest_neighbours_A": "2 Pd at 2.59, 1 Pd at 2.73, 1 Pd at 2.81", "height_over_the_clean_slab's_outermost_atom_A": 1.87, "most_displaced_atom_of_the_slab": "Pd, by 0.22 Å", "adatom's_Bader_charge_e": 0.53, "adatom's_Hirshfeld_moment_muB": 3.72, "cell's_moment_muB": 3.2, "change_in_the_work_function_eV": -0.3, "atoms_around_the_adatom_A": "Mo 0.00 0.00 0.00; Pd 1.08 1.43 -1.87; Pd -0.99 -1.50 -1.87; Pd -1.68 1.19 -1.79; Pd 1.73 -1.22 -1.84; Mo -0.34 0.24 -3.94"}, "saddle of the hop": {"energy_over_the_lowest_site_eV": 0.309, "place": "a short bridge", "nearest_neighbours_A": "1 Pd at 2.60, 1 Pd at 2.61", "height_over_the_clean_slab's_outermost_atom_A": 2.17, "most_displaced_atom_of_the_slab": "Pd, by 0.13 Å", "adatom's_Bader_charge_e": 0.44, "adatom's_Hirshfeld_moment_muB": 4.27, "cell's_moment_muB": 3.53, "change_in_the_work_function_eV": -0.44, "adatom's_rough_share_of_the_motion_along_the_path": 0.97, "atoms_around_the_adatom_A": "Mo 0.00 0.00 0.00; Pd -1.36 -0.02 -2.21; Pd 1.40 -0.12 -2.20; Pd 0.48 2.40 -2.11; Pd -0.36 -2.54 -2.13; Pd -2.22 2.55 -2.16; Pd 2.35 -2.67 -2.14"}, "saddle of the exchange": {"energy_over_the_lowest_site_eV": 0.754, "nearest_neighbours_A": "1 Pd at 2.31, 1 Pd at 2.40, 1 Pd at 2.41, 1 Pd at 2.42, 1 Mo at 2.90", "height_over_the_clean_slab's_outermost_atom_A": 0.9, "most_displaced_atom_of_the_slab": "Pd, by 0.96 Å, with its neighbours 1 Mo at 2.31, 1 Pd at 2.48, 1 Pd at 2.57, 1 Pd at 2.59, 1 Mo at 2.63, 1 Mo at 2.75 Å", "adatom's_Bader_charge_e": 0.7, "adatom's_Hirshfeld_moment_muB": 0.93, "cell's_moment_muB": 0.76, "change_in_the_work_function_eV": 0.01, "adatom's_rough_share_of_the_motion_along_the_path": 0.72, "atoms_around_the_adatom_A": "Mo 0.00 0.00 0.00; Pd -1.10 -1.89 -0.73; Pd 1.09 1.97 -0.82; Pd -1.81 1.38 -0.80; Pd 2.15 -0.70 -0.84; Mo -0.32 0.49 -2.84; Mo 0.59 -2.00 -2.90; Pd -3.51 -1.02 -0.87; Mo 2.33 0.70 -3.06; Pd 3.75 1.65 -0.85; Pd -0.01 -4.12 -0.77"}, "end of the exchange": {"energy_over_the_lowest_site_eV": -1.836, "nearest_neighbours_A": "1 Pd at 2.49, 1 Mo at 2.54, 1 Mo at 2.61, 1 Pd at 2.64, 1 Pd at 2.66, 1 Mo at 2.67, 1 Pd at 2.73, 1 Pd at 2.78, 1 Pd at 2.80", "height_over_the_clean_slab's_outermost_atom_A": -0.11, "most_displaced_atom_of_the_slab": "Pd, by 2.25 Å, with its neighbours 1 Mo at 2.49, 1 Pd at 2.65, 1 Pd at 2.72, 1 Pd at 2.80 Å", "place": "in the place of the atom that it pushed out", "adatom's_Bader_charge_e": 0.61, "adatom's_Hirshfeld_moment_muB": 0.0, "change_in_the_work_function_eV": -0.05, "atoms_around_the_adatom_A": "Mo 0.00 0.00 0.00; Pd -0.99 -1.23 1.93; Mo 0.29 1.45 -2.07; Mo 1.22 -1.14 -2.01; Pd 2.62 -0.27 0.19; Pd -1.12 2.41 0.15; Mo -1.45 -1.11 -1.95; Pd 0.66 -2.65 0.17; Pd 1.61 2.26 0.15; Pd -2.79 -0.15 0.19; Mo -2.44 1.42 -1.99; Pd -2.07 -2.80 0.08; Mo 3.01 1.37 -1.99"}}, "clean_surface": {"work_function_eV": {"r²SCAN+rVV10": 4.49, "PBEsol": 4.59, "RPBE": 4.27}, "top_layer's_d_band_centre_from_the_Fermi_level_eV": {"r²SCAN+rVV10": {"Pd": -2.57}}}, "free_atom": {"moment_muB": {"r²SCAN+rVV10": 6.0, "PBEsol": 6.0, "RPBE": 6.0}}, "notes_on_the_results": {"doubts": ["The methods give the adatom unlike spins at its lowest site, with 3.7 μB in r²SCAN+rVV10, 1.5 μB in PBEsol and 3.1 μB in RPBE."]}, "run_times": ["r²SCAN+rVV10 relaxation of a bulk metal in the DFT code (1 atoms): 9 s on 8 vCPUs (AMD EPYC).", "r²SCAN+rVV10 relaxation of a clean slab (64 atoms): 426 s on 16 vCPUs (AMD EPYC).", "search for sites and paths on the learned potential PET-MAD-S v1.6.0 (65 atoms): 164 s on 8 vCPUs (AMD EPYC).", "r²SCAN+rVV10 single points that steer the search in the DFT code, 8 runs (65 atoms): 72 to 233 s each on 16 vCPUs (AMD EPYC).", "search for sites and paths on the learned potential PET-OMat-S v1.0.0, corrected to the DFT points so far, 3 runs (65 atoms): 111 to 386 s each on 8 vCPUs (AMD EPYC, Intel Xeon).", "r²SCAN+rVV10 points that settle a minimum, and its search for lower states, in the DFT code, 2 runs (65 atoms): 335 to 518 s each on 16 vCPUs (AMD EPYC).", "r²SCAN+rVV10 points that settle a saddle, and its search for lower states, in the DFT code, 2 runs (65 atoms): 449 to 880 s each on 16 vCPUs (AMD EPYC).", "r²SCAN+rVV10 single point of a clean slab, with the search for lower states, in the DFT code (64 atoms): 349 s on 16 vCPUs (AMD EPYC).", "r²SCAN+rVV10 states of a free atom in the DFT code (1 atoms): 25 s on 8 vCPUs (AMD EPYC).", "r²SCAN+rVV10 single points for the adatom's vibrations in the DFT code, 2 runs (65 atoms): 418 to 431 s each on 16 vCPUs (AMD EPYC).", "PBEsol relaxation of a bulk metal in the DFT code (1 atoms): 7 s on 8 vCPUs (AMD EPYC).", "PBEsol relaxation of a clean slab, 2 runs (64 atoms): 30 to 202 s each on 16 vCPUs (AMD EPYC).", "PBEsol single point of a clean slab, with the search for lower states, in the DFT code (64 atoms): 196 s on 16 vCPUs (AMD EPYC).", "PBEsol states of a free atom in the DFT code (1 atoms): 10 s on 8 vCPUs (AMD EPYC).", "PBEsol points that settle a minimum, and its search for lower states, in the DFT code (65 atoms): 282 s on 16 vCPUs (AMD EPYC).", "PBEsol points that settle a saddle, and its search for lower states, in the DFT code, 2 runs (65 atoms): 330 to 345 s each on 16 vCPUs (AMD EPYC).", "RPBE relaxation of a bulk metal in the DFT code (1 atoms): 7 s on 8 vCPUs (AMD EPYC).", "RPBE relaxation of a clean slab, 2 runs (64 atoms): 27 to 210 s each on 16 vCPUs (AMD EPYC).", "RPBE single point of a clean slab, with the search for lower states, in the DFT code (64 atoms): 279 s on 16 vCPUs (AMD EPYC).", "RPBE states of a free atom in the DFT code (1 atoms): 9 s on 8 vCPUs (AMD EPYC).", "RPBE points that settle a minimum, and its search for lower states, in the DFT code (65 atoms): 291 s on 16 vCPUs (AMD EPYC).", "RPBE points that settle a saddle, and its search for lower states, in the DFT code, 2 runs (65 atoms): 289 to 428 s each on 16 vCPUs (AMD EPYC)."]}